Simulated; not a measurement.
{"formula": "Li2LaNpO2Te2", "space_group": "P4mm", "property": "altermagnetism and spin splitting", "method": {"name": "r²SCAN", "program": "dft", "known_error": "Its classing of a given order agreed with a second analysis for all 137 antiferromagnets in our tests, so it is as sure as the calculated order and structure."}, "notes": ["These values belong to the calculated collinear order, which may well not be the real one, and another order would have others.", "In the calculated order, spins are opposed in all of the Np–Np pairs at 4.18 Å and in none at 5.91 Å. The real crystal's pattern can be another.", "The values leave out spin–orbit coupling.", "The remaining notes are on the crystal's structure and ground state.", "A partly filled 5f shell has several states in r²SCAN, and a calculation can end in one that is up to 0.1 eV per atom above the lowest, with another gap and another ranking of the magnetic orders.", "The moments on neptunium are the spins alone, without the orbital moment, which opposes the spin and is usually as large or larger. The real moments on neptunium, and their order, may be quite different, or they may vanish.", "r²SCAN puts the filled 5f levels of neptunium too high and the empty ones too low, so the real gap may be much wider than r²SCAN's.", "With spin–orbit coupling a gap in r²SCAN is usually too narrow, so it needn't be nearer the real one than the gap without.", "r²SCAN can choose the wrong magnetic order, or give one to a crystal that really has none."], "values": {"is_altermagnet": false, "largest_spin_moment_within_a_sphere_μB": 3.37}, "structure": {"cell": {"a": 4.18, "c": 9.666}, "sites": [["Li", "2c", 0.5, 0, 0], ["La", "1a", 0, 0, 0.3845], ["Np", "1b", 0.5, 0.5, 0.6248], ["O", "2c", 0.5, 0, 0.508], ["Te", "1a", 0, 0, 0.8182], ["Te", "1b", 0.5, 0.5, 0.1854]], "relaxed_in": "r²SCAN", "starting_structure": "a calculated one from the Open Quantum Materials Database"}, "ground_state": {"method": "r²SCAN", "program": "dft", "energy_above_hull_meV_per_atom": 29, "magnetic_order": "antiferromagnetic"}, "notes_on_the_results": {"notes": ["It isn't an altermagnet, since a translation takes one spin's atoms to the other's, which makes the two spins' bands the same at every k-point. None of the orders that were searched is one."]}}